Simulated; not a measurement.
{"formula": "Rb3Bi(AsO4)2", "space_group": "P-3m1", "property": "refractive index and optical absorption", "method": {"name": "r²SCAN with spin–orbit coupling, by independent particles, with the shift that would give HSE06's gap without the coupling, and without excitons, local fields or phonons", "program": "dft", "known_error": "In our tests it missed 15 measured gaps of compounds of Tl, Pb or Bi by 0.4 eV on average, mostly too low, and eight refractive indices were 4% too high."}, "notes": ["Each transition is smeared by 0.1 eV, which limits how well an onset is placed.", "The remaining notes are on the crystal's structure and ground state.", "With spin–orbit coupling a gap in r²SCAN is usually too narrow, so it needn't be nearer the real one than the gap without."], "structure": {"cell": {"a": 6.001, "c": 7.969}, "sites": [["Rb", "1a", 0, 0, 0], ["Rb", "2d", "1/3", "2/3", 0.2948], ["Bi", "1b", 0, 0, 0.5], ["As", "2d", "1/3", "2/3", 0.7523], ["O", "2d", "1/3", "2/3", 0.9591], ["O", "6i", 0.1798, 0.8202, 0.6744]], "relaxed_in": "r²SCAN", "starting_structure": "a calculated one from the Alexandria database"}, "values": {"refractive_index_at_long_wavelengths": 1.81, "electronic_permittivity": 3.27, "refractive_index_at_589_nm": 1.85, "refractive_index_at_589_nm_by_polarisation": {"across c": 1.84, "along c": 1.87}, "birefringence_at_long_wavelengths": 0.022, "birefringence_at_589_nm": 0.024, "abbe_number": 25, "onset_of_direct_absorption_at_1_per_μm_eV": 4.31, "onset_above_band_gap_eV": 0.75, "onset_of_direct_absorption_at_10_per_μm_eV": 4.63, "direct_absorption_at_589_nm_per_μm": 0, "efficiency_of_an_ideal_solar_cell_0.5_μm_thick_by_direct_absorption_percent": 0.0}, "ground_state": {"method": "r²SCAN", "program": "dft", "energy_above_hull_meV_per_atom": 18, "magnetic_order": "none"}, "notes_on_the_results": {"notes": ["Every transition is moved up by 1.03 eV, which without the coupling would make the least direct gap 4.54 eV, as in HSE06. The coupling narrows r²SCAN's least direct gap by 0.48 eV, to 3.03 eV, which the shift makes 4.07 eV. It narrows r²SCAN's band gap by 0.49 eV, and the same change turns the 4.04 eV in HSE06 into 3.55 eV.", "Some polarisation reaches 1 per μm at 4.16 eV, and at 4.46 eV all of them do, a spread of 0.31 eV. By axis, it is first reached at 4.46 eV across c and 4.16 eV along c.", "Up to 11 eV, the mean ε₂, smoothed by 0.1 eV, has peaks of 3.4 at 4.9 eV, 3.4 at 6.3 eV, 2.5 at 7.2 eV and 1.7 at 8.7 eV.", "Without the coupling, by the same functional and shift, absorption would reach 1 per μm at 5.09 eV, which is 1.05 eV above its band gap of 4.04 eV; the spread between polarisations would be 0.10 eV; the index at 589 nm would be 1.82; the Abbe number would be 32.0; a film's efficiency would be 0.0%.", "The remaining notes are on the crystal's structure and ground state.", "Without spin–orbit coupling, a wide gap in r²SCAN of an oxide of Bi is typically within about 10% of the measured edge of absorption."]}, "run_times": {"this_property": ["HSE06 single point with band energies (14 atoms, 18 k-points, bands at 2 k-points): 14 s on 16 vCPUs (Intel Xeon).", "r²SCAN+SOC single point with band energies (14 atoms, 36 k-points, with a search for the band edges over many further k-points): 27 s on 16 vCPUs (Intel Xeon).", "r²SCAN+SOC single point with independent-particle optics (14 atoms, 100 k-points, 6,400-point k-mesh for the optics, 220 bands): 18 min on 16 vCPUs (Intel Xeon).", "r²SCAN single point with independent-particle optics (14 atoms, 100 k-points, 6,400-point k-mesh for the optics, 110 bands): 88 s on 16 vCPUs (AMD EPYC).", "r²SCAN single point with independent-particle optics (14 atoms, 100 k-points, 110 bands, k·p interpolation between the k-points): 44 s on 4 vCPUs (Intel Xeon).", "Together these used 5.5 vCPU-hours."]}}